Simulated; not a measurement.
{"formula": "Cs2Pu3S6", "space_group": "C2/m", "property": "orbital make-up of the electronic states", "method": {"name": "r²SCAN+rVV10, with Löwdin's projections of the states", "program": "our DFT code", "known_error": "In our tests on 61 crystals, our DFT code and VASP agreed within 0.05 eV on a centre and 1 point on a share nine times in ten, but another choice of orbitals often changes a share by 10 to 60% of itself, and typically moves a centre by 0.1 eV, or by 0.3 for an early metal's d and 0.7 for a metal's p."}, "notes": ["Our DFT code projects the states on free atoms' orbitals, made orthogonal by Löwdin's method, and our own script averages over energy, so counts and shares are approximate.", "A shell's centre is the mean energy of the middle 80% of its filled states, over all its element's atoms, and its marks are the means around their 10% and 90% points. Its count includes its share of the bonds, so a formally empty shell has one too.", "Energies are from the valence-band top, and states are counted down to −12 eV, or −17 for Cs 5p, Pu 6d and S 3p. A shell may have gaps between its marks, so its centre is a mean and needn't be a level. Weight in a distant band can pull a mark far out, and the centre too.", "In reality the 5f states of Pu are much changed by spin–orbit coupling and by correlation, which are left out, so their figures are only a rough guide.", "The shares of the highest filled and the lowest empty state are means over any states that are degenerate with them. Those within 0.3 eV can differ, since a flatter band nearby can outweigh that state.", "The rest of the states lies in shells that aren't named, such as most elements' outer s, or in no orbital, as between the atoms. Most metals' empty p shells aren't projected on, so their neighbours' counts and shares take in part of that weight.", "The empty d shell of Cs isn't projected on, so the other atoms' shares take in part of that weight.", "The d shell of Pu is wide enough to take in part of the neighbours' states, so its weight in the filled states can be too high.", "These states are calculated without spin–orbit coupling, which would split Cs 5p.", "The remaining notes are on the crystal's structure and ground state.", "A partly filled 5f shell has several states in r²SCAN, and a calculation can end in one that is up to 0.1 eV per atom above the lowest, with another gap and another ranking of the magnetic orders.", "r²SCAN puts the filled 5f levels of plutonium too high and the empty ones too low, so the real gap may be much wider than r²SCAN's.", "r²SCAN+rVV10 can choose the wrong magnetic order, or give one to a crystal that really has none."], "caution": "The crystal's structure or ground state is in some doubt; see the notes after the results.", "values": {"filled_shells": {"Cs 5p": {"electrons_per_atom": 6.0, "centre_eV": -8.96, "lower_mark_eV": -9.4, "upper_mark_eV": -8.7}, "Pu 6d": {"electrons_per_atom": 2.1, "centre_eV": null, "lower_mark_eV": null, "upper_mark_eV": -2.2}, "Pu 5f": {"electrons_per_atom": 5.2, "centre_eV": -1.1, "lower_mark_eV": -2.5, "upper_mark_eV": -0.2}, "S 3p": {"electrons_per_atom": 4.6, "centre_eV": -2.68, "lower_mark_eV": -3.8, "upper_mark_eV": -1.7}}, "shares_within_0.3_eV_of_the_valence_band_top_percent": {"Pu 5f": 94, "S 3p": 3, "Pu 6d": 1, "the rest": 1}, "shares_within_0.3_eV_of_the_conduction_band_bottom_percent": {"Pu 5f": 89, "S 3p": 6, "Pu 6d": 3, "the rest": 2}, "shares_of_the_highest_filled_state_percent": {"Pu 5f": 95, "S 3p": 3, "Pu 6d": 1, "the rest": 1}, "shares_of_the_lowest_empty_state_percent": {"Pu 5f": 88, "S 3p": 9, "Pu 6d": 1, "the rest": 1}, "other_spins_edge_below_the_valence_band_top_eV": 1.7, "other_spins_edge_above_the_conduction_band_bottom_eV": 1.48, "top_and_bottom_have_opposite_spins": false}, "structure": {"cell": {"a": 7.104, "b": 12.248, "c": 8.432, "beta": 106.07}, "sites": [["Cs", "4g", 0, 0.1661, 0], ["Pu", "2c", 0, 0, 0.5], ["Pu", "4h", 0, 0.3341, 0.5], ["S", "4i", 0.2757, 0, 0.3236], ["S", "8j", 0.2263, 0.1694, 0.6771]], "relaxed_in": "r²SCAN+rVV10", "starting_structure": "a calculated one from the Alexandria database"}, "ground_state": {"method": "r²SCAN+rVV10", "program": "our DFT code", "energy_above_hull_meV_per_atom": 0, "magnetic_order": "ferromagnetic", "kind_of_order_is_decided_in_this_method": false}, "notes_on_the_results": {"notes": ["Part of Pu 6d lies far down, among the s bands, which pull its lower mark down to −12.5 eV, and can pull its centre too, which comes out at −4.82 eV, so neither is given as a value.", "The highest energy at which Cs 5p holds most of the states is −8.67 eV, and the next band begins 4.20 eV above that.", "The remaining notes are on the crystal's structure and ground state.", "The ground state's moments on plutonium are the spins alone, without the orbital moments that spin–orbit coupling brings. The real moments on plutonium, and their order, may be quite different, or they may vanish.", "The magnetic order is undecided, since the lowest states are too close to rank with confidence."]}, "run_times": {"this_property": ["Our DFT code, r²SCAN+rVV10 single point with density of states (11 atoms, 180 k-points, 700-point k-mesh for the density of states, spin-polarised): 8.0 min on 16 vCPUs (Intel Xeon)."]}}